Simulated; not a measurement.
{"title": "Next cycle's ligand exchange, on α-cristobalite SiO₂(101) with 4.9 single silanols per nm²: first AlMe₃ monomer binds at O–H and loses Me as CH₄; then H₂O replaces the grafted group's Me with OH, releasing CH₄ (twice); and in this step Zr(NMe₂)₄ binds at the grafted group's O–H and loses NMe₂ as HNMe₂", "sort": "next cycle's ligand exchange", "process": "Steps of this sort occur in a precursor's half-cycle of atomic layer deposition. These molecules and this surface are one of many combinations that were calculated for comparison, and need not be a working process.", "equation": "Al–O–H* + Zr(NMe₂)₄ → Al–O–Zr(NMe₂)₃* + HNMe₂", "notation": "A star marks what is bound to the surface. The atoms before a grafted atom count the surface's hydrogens that its ligands have taken, and it may be bonded to more. Me is methyl and NMe₂ is dimethylamido.", "surface": "α-cristobalite SiO₂(101) with 4.9 single silanols per nm², carrying the product of O–H* + AlMe₃ → O–AlMe₂* + CH₄, and then of O–AlMe₂* + H₂O → O–AlMe(OH)* + CH₄, and then of O–AlMe(OH)* + H₂O → O–Al(OH)₂* + CH₄. Its Al atom is bonded to one O and one OH of the face's own", "molecules": ["AlMe₃, trimethylaluminium (TMA)", "H₂O, water", "Zr(NMe₂)₄, tetrakis(dimethylamido)zirconium (TDMAZ)", "HNMe₂, dimethylamine"], "series": [{"series": "on α-cristobalite SiO₂(101) with 4.9 single silanols per nm²: first AlMe₃ monomer binds at O–H and loses Me as CH₄; then H₂O replaces the grafted group's Me with OH, releasing CH₄ (twice); and in this step M(NMe₂)₄ binds at the grafted group's O–H and loses NMe₂ as HNMe₂", "what_changes": "the central atom M", "here": "Zr"}, {"series": "on α-cristobalite SiO₂(101) with 4.9 single silanols per nm²: first AlMe₃ monomer binds at O–H and loses Me as CH₄; then H₂O replaces the grafted group's Me with OH, releasing CH₄ (twice); and in this step ZrL₄ binds at the grafted group's O–H and loses L as HL", "what_changes": "the ligand L", "here": "NMe₂"}, {"series": "on α-cristobalite SiO₂(101) with 4.9 single silanols per nm², at a grafted M–OH: Zr(NMe₂)₄ binds at O–H and loses NMe₂ as HNMe₂", "what_changes": "the hydroxide or amide that is grafted beneath", "here": "Al(OH)₂"}], "method": {"slab": "The slab was cut from the bulk crystal, with two sheets of tetrahedra. Its lowest layers are held at the bulk's places, and their cut bonds are capped with H. Its top was annealed with the learned potential PET-MAD-S 1.6, and r²SCAN+rVV10 then chose among several forms. The cell has r²SCAN+rVV10's own lattice constants. For this record DFT relaxed all but the 40 held atoms of the slab's 116 (AlSi₃₂H₁₇O₆₆), in a periodic cell of 12.86 by 12.86 Å at 99° (1.63 nm²) that is 27.5 Å high. Any DFT that went into making the slab beforehand, as for its lattice constants, was done in our DFT code, another plane-wave PAW code.", "dft": "Plane-wave PAW DFT in VASP 6.6.1, with a cutoff of 500 eV, the Γ point alone, Gaussian smearing of 0.01 eV and a dipole correction. Each gas is one molecule in a box, at the same cutoff. The PAW datasets are VASP's Al, C_GW_new, H_GW, N_GW_new, O_GW_new, Si and Zr_sv_GW, whose projectors are applied in real space on slabs. Structures were converged on r²SCAN+rVV10's own forces, to 0.03 eV/Å unless a doubt says otherwise, by our optimiser, in which a learned potential only chooses the next point. Each energy is then a single point from a fresh start, with its total moment held at a whole number. Where a closed shell on a slab had orbitals that polarise easily, or a narrow gap, a start with opposed moments was tried too, and a triplet if that won, if the gap was narrow or, in r²SCAN+rVV10, if one atom had filled and empty levels close together. A molecule with a small gap was tried at other total moments. Other methods began from r²SCAN+rVV10's moments, and on a slab kept an open shell's total. The lowest state is given, and that search can miss a lower one. The values in HSE06-D3(BJ), rev-vdW-DF2 and RPBE are such single points on r²SCAN+rVV10's structures, and not those methods' own minima or saddles. RPBE has no dispersion term, so can put a state that dispersion binds, as it does a large adsorbed molecule, far too high. Short launches in RPBE start each run, seed its spins, and print the charges of r²SCAN+rVV10's orbitals, which they then hold still. Their energies and forces, of which VASP can warn, aren't used.", "search": "Paths were searched with the potential PET-MAD (PET-MAD-S 1.6, learned from r²SCAN without spin), with D3(BJ) added. From 6 choices of reacting atoms it relaxed 224 poses with the bonds half made, tried to climb from 32 of them to saddles, and drove the bonds from 20 other starts, and found 40 paths, repeats included. The choices were of these sorts: at an OH bonded to one Al, with that group's own hydrogen; at an OH bonded to one Al, with the proton of a neighbour, an OH bonded to one Al. A second learned potential made 187 further searches for saddles and relaxed 200 poses of the adsorbed gas. The path that is given began as the second potential's proposal. 8 of the lowest paths were then tried in DFT. The record gives one that runs downhill from the gas if there is one, and otherwise the lowest, preferring those without side reactions. Each saddle has a negative curvature in DFT, and was followed down on both sides. A lower path, or another reaction altogether, may exist. Any barrier between the gas and the path's start wasn't searched for in DFT.", "clusters": "A value “on a cluster” is the slab's in HSE06-D3(BJ), plus the named method's less HSE06-D3(BJ)'s on C8H31AlN4O4SiZr, which is cut from each structure around the reacting atoms, with H on its 4 cut bonds. A gas is its own cluster. Those runs are PySCF's, all-electron and scalar-relativistic (X2C), with density fitting and no counterpoise correction. The functionals are in x2c-TZVPPall with added diffuse functions, and the VV10 and rVV10 terms are evaluated on densities that were converged without them. Whatever the cluster leaves out, such as most of a molecule's binding by dispersion, stays the hybrid's. As a test of the cut, the change from r²SCAN+rVV10 to HSE06-D3(BJ) in the reaction energy differs by 0.11 eV between cluster and slab, or 10% of that value. In six other cases, ωB97M-V's values on a cluster lay a mean 0.07 eV (6%) from its values on the whole slab in our DFT code, mostly binding more, and 0.19 eV (25%) for one adsorption.", "zero_point_terms": "They are harmonic, from the vibrations of 16 atoms at and around the reacting bonds, with all the others held. Each is for r²SCAN+rVV10's own states, and needn't suit a method whose value is between others. None is given for a value whose free molecule isn't wholly among those atoms. DFT's are from central differences of 0.03 Å, which soften the turning of an X–H, so that a free H₂'s or HF's reads up to about 200i cm⁻¹. "}, "known_errors": ["This sort of step missed our check against measurements. Against 4 measured apparent activation energies, of silanes with silica's OH and of water with Al–CH₃, with zero-point terms added, r²SCAN+rVV10 was off by 0.27 eV on average (31% of their mean size), and too low in 2. On the same structures the error was 0.26 eV (30%) in HSE06-D3(BJ), 0.28 eV (33%) in rev-vdW-DF2, 0.48 eV (56%) in RPBE. Of 5 differences over 0.3 eV between those cases, r²SCAN+rVV10 had the right sign in 3, and was off by 0.45 eV (55%) on average. One reference was measured in supercritical CO₂, and one is our slope through two measured rates. No barrier of a metal precursor, or on a nitride, was checked. As a rough test of energies, one molecule's ligand exchanges in r²SCAN+rVV10 released this share of a whole cycle's measured heat, which includes the film's condensation: 72% for Al₂O₃. These checks, and any counts of repeated searches, are from calculations in our DFT code, another code. On our DFT code's structures for 81 cases, VASP's barriers and energies differed from that code's by a mean 0.016 eV in r²SCAN+rVV10 (1.4% of their mean size), by 0.009 eV or less in HSE06-D3(BJ) and RPBE (under 1%), and by 0.031 eV in rev-vdW-DF2 (3%). In the 38 quickest of 64 cases that were repeated whole, r²SCAN+rVV10's values differed by a median 0.013 eV (1%). But three of those searches ended with another path or site, and had values up to fourfold, or 1.5 eV, apart.", "In 97 random steps of this kind, searched with one potential, a second search with twice the tries found a path more than 0.1 eV lower, or one with no barrier, in 16, where barriers averaged 0.9 eV. Three slower ones hadn't ended, and neither search can find a mechanism that wasn't among its routes.", "In our DFT code, a finer k-mesh moved barriers and reaction energies by under 0.01 eV on average (under 1%), and by 0.17 eV at most.", "Energies are electronic ones, extrapolated to no smearing, with no zero-point, thermal or entropy terms and no spin–orbit coupling. They hold for this slab and coverage, and the slab's size wasn't varied for this case."], "doubts": ["Some of these results are doubtful; see the notes after them."], "reacting_bonds": {"site_and_mechanism": "at an OH bonded to one Al, with that group's own hydrogen", "bonds_to_form": ["H116–N119", "Zr117–O114"], "bonds_to_break": ["O114–H116"], "bonds_free_to_break_or_stay": ["Zr117–N119"]}, "outcome": "One saddle was found on the path. The path's largest rise is from the path's end to the products apart.", "values": [{"quantity": "barrier", "definition": "The energy of the saddle less that of the adsorbed complex. The path itself starts 0.21 eV above the latter, and no barrier between those two was calculated.", "eV": null}, {"quantity": "saddle's energy from the gas", "definition": "The energy of the saddle less that of the reactants apart. It's negative where the saddle lies below the gas's level.", "eV": null}, {"quantity": "reverse barrier", "definition": "The energy of the saddle less that of the path's end.", "eV": null}, {"quantity": "largest rise", "definition": "Each method's own largest rise from one state to a later one, between the reactants and the products, among the states that it calculated. In r²SCAN+rVV10 it's from the path's end to the products apart.", "eV": {"r²SCAN+rVV10": 1.83, "HSE06-D3(BJ)": 1.77, "RPBE": 0.75, "ωB97M-V on a cluster": 1.86}, "zero_point_term_to_add_eV": {"r²SCAN+rVV10": -0.09}}, {"quantity": "adsorption energy", "definition": "The energy of the adsorbed complex less that of the reactants apart. It's negative where the gas binds. The value includes a change of the surface's own, in which O103–Al110 parted. Only places near the reacting sites were searched.", "eV": {"r²SCAN+rVV10": -2.27, "HSE06-D3(BJ)": -2.31, "rev-vdW-DF2": -2.06, "ωB97M-V on a cluster": -2.38}}, {"quantity": "reaction energy", "definition": "The energy of the products apart less that of the reactants apart. It's negative where the step releases energy. The surface after was relaxed from this path's end, and may not be in its lowest form.", "eV": {"r²SCAN+rVV10": -1.18, "HSE06-D3(BJ)": -1.25, "rev-vdW-DF2": -1.06, "RPBE": -0.32, "ωB97M-V on a cluster": -1.26}, "agreement": "The slab's 3 methods with dispersion agree on the sign, and span 0.19 eV, or 16% of r²SCAN+rVV10's value. RPBE, without dispersion, has the same sign as r²SCAN+rVV10."}, {"quantity": "reaction energy to the lowest product found", "definition": "The same equation's energy, to the lowest product of a separate search over sites and conformers, which a learned potential proposed and DFT relaxed. No path to that product was calculated. This case's series take this value. Its route or site, before it relaxed: at an OH on Al, with the proton of a neighbour, an OH bonded to one Al and one Si, with the protons on and beside the graft free to move. In it O97 is bonded to H115 and Si73; O103 is bonded to Si81, Al110 and Zr117; O104 is bonded to H107 and Si82; H107 is bonded to O104; O111 is bonded to H113, Al110 and Zr117; H113 is bonded to O111; O114 is bonded to H116 and Al110; H115 is bonded to O97; H116 is bonded to O114; Zr117 is bonded to N146, N119, N137, O111, O103 and C147.", "eV": {"r²SCAN+rVV10": -2.2, "HSE06-D3(BJ)": -2.21, "rev-vdW-DF2": -2.0, "RPBE": -1.01}, "agreement": "The slab's 3 methods with dispersion agree on the sign, and span 0.21 eV, or 10% of r²SCAN+rVV10's value. RPBE, without dispersion, has the same sign as r²SCAN+rVV10."}, {"quantity": "reaction energy before anything leaves", "definition": "The energy of the path's end less that of the reactants apart.", "eV": {"r²SCAN+rVV10": -3.01, "HSE06-D3(BJ)": -3.02, "rev-vdW-DF2": -2.78, "RPBE": -1.07, "ωB97M-V on a cluster": -3.12}, "agreement": "The slab's 3 methods with dispersion agree on the sign, and span 0.24 eV, or 8% of r²SCAN+rVV10's value. RPBE, without dispersion, has the same sign as r²SCAN+rVV10."}, {"quantity": "desorption energy of what leaves", "definition": "The energy of the products apart less that of the path's end. It includes the surface's relaxation afterwards, and no barrier to it was searched for.", "eV": {"r²SCAN+rVV10": 1.83, "HSE06-D3(BJ)": 1.77, "RPBE": 0.75, "ωB97M-V on a cluster": 1.86}, "zero_point_term_to_add_eV": {"r²SCAN+rVV10": -0.09}}], "notes": ["In the search for the lowest product the protons around the graft could move. So its bridging O usually keeps an H, with a neighbouring group having lost one instead, and the graft can gain a further bond to the surface. The equation shows neither.", "No rate is given, since the barrier or the vibrations that were calculated don't support one.", "HSE06-D3(BJ)'s exact exchange is on VASP's coarser grid (PRECFOCK = Fast). "], "states": {"about": "All of these are r²SCAN+rVV10's, unless a key names another method. An atom's number is its place in the cell, and a bonded neighbour is any atom within about 1.3 times the sum of the covalent radii, which at a saddle can be a mere contact. Energies count from the surface before the step, with any arriving gas far away. An imaginary wavenumber is from DFT's curvature along a direction that the optimiser's model gave, so its size is roughly a lower limit. Stiff vibrations are the harmonic ones above 1300 cm⁻¹, of the atoms around the reacting bonds alone. A slab's gap and edges are those of the whole thin slab at its k-points, surface states and underside included, so they aren't the material's own. Where a molecule has no bound empty level, its LUMO is a state of its box. The dipole is the whole cell's, and is positive where its positive end is on top. Bader's charges are from VASP's smooth valence density, in basins that critic2 found, and in tests lay up to 0.23 e from those of our DFT code (about 6% of Si's, and 10% of H's). ", "in_order": [{"state": "the surface before the step", "is": "a minimum", "lengths_Å": {"O114–H116": 0.96}, "stiff_vibrations_per_cm": [3888], "bonded_neighbours_Å": {"O114": "H116 0.96, Al110 1.72", "H116": "O114 0.96"}, "bader_charges_e": {"O114": -1.45, "H116": 0.63}, "gap_eV": {"r²SCAN+rVV10": 6.17, "HSE06-D3(BJ)": 7.22}, "band_edges_from_the_vacuum_eV": {"r²SCAN+rVV10": {"highest_filled": -7.56, "lowest_empty": -1.39}, "HSE06-D3(BJ)": {"highest_filled": -8.48, "lowest_empty": -1.26}}, "dipole_e_Å": 0.16}, {"state": "the arriving gas", "is": "a molecule of ZrC₈H₂₄N₄", "lengths_Å": {"Zr117–N119": 2.06}, "bonded_neighbours_Å": {"Zr117": "N137 2.06, N119 2.06, N146 2.06, N128 2.06", "N119": "C120 1.44, C118 1.45, Zr117 2.06"}, "bader_charges_e": {"Zr117": 2.34, "N119": -1.3}, "homo_lumo_gap_eV": {"r²SCAN+rVV10": 4.11, "HSE06-D3(BJ)": 4.74}}, {"state": "the adsorbed complex", "is": "a minimum off the path, the lowest that was found with the gas whole, which may lie at another site", "energy_eV": -2.27, "lengths_Å": {"Zr117–N119": 2.36, "N119–Al110": 1.9, "Zr117–O114": 2.2}, "bonded_neighbours_Å": {"Al110": "O98 1.71, O111 1.73, O114 1.77, N119 1.90", "O114": "H116 0.98, Al110 1.77, Zr117 2.20", "Zr117": "N137 2.05, N146 2.08, N128 2.10, N119 2.36, O114 2.20", "N119": "C120 1.47, C118 1.48, Al110 1.90, Zr117 2.36"}, "bader_charges_e": {"Al110": 2.46, "O114": -1.48, "Zr117": 2.4, "N119": -1.45, "sum over the atoms from the gas": 0.05}, "gap_eV": {"r²SCAN+rVV10": 3.7, "HSE06-D3(BJ)": 4.53}, "dipole_e_Å": 0.73, "other_bonds_since_the_reactants": "Al110–N119 formed, and O103–Al110 parted"}, {"state": "the path's start", "is": "a minimum", "energy_eV": -2.06, "lengths_Å": {"H116–N119": 2.95, "Zr117–O114": 2.19, "O114–H116": 0.97, "Zr117–N119": 2.08}, "other_bonds_since_the_reactants": "Al110–N137 formed, and O103–Al110 and Zr117–N137 parted"}, {"state": "the saddle", "is": "a saddle", "lengths_Å": {"H116–N119": 1.5, "Zr117–O114": 2.18, "O114–H116": 1.1, "Zr117–N119": 2.2}, "angles_deg": {"O114–H116–N119": 140, "Zr117–N119–H116": 71, "H116–O114–Zr117": 78, "N119–Zr117–O114": 68}, "imaginary_wavenumber_per_cm": 601, "bonded_neighbours_Å": {"O114": "H116 1.10, Al110 1.76, Zr117 2.18", "H116": "O114 1.10, Zr117 2.22", "Zr117": "N146 2.01, N128 2.04, N119 2.20, N137 2.37, O114 2.18, H116 2.22, C147 2.80", "N119": "C120 1.46, C118 1.46, Zr117 2.20"}, "bader_charges_e": {"O114": -1.46, "H116": 0.62, "Zr117": 2.38}, "gap_eV": {"r²SCAN+rVV10": 3.77, "HSE06-D3(BJ)": 4.7}, "dipole_e_Å": 0.75, "other_bonds_since_the_reactants": "Al110–N137 formed, and O103–Al110 parted"}, {"state": "the path's end", "is": "a minimum", "energy_eV": -3.01, "lengths_Å": {"H116–N119": 1.02, "Zr117–O114": 1.98, "O114–H116": 2.63, "Zr117–N119": 2.38}, "bonded_neighbours_Å": {"O114": "Al110 1.76, Zr117 1.98", "H116": "N119 1.02", "Zr117": "O114 1.98, N146 2.04, N128 2.05, N119 2.38, N137 2.41, C147 2.87", "N119": "H116 1.02, C120 1.47, C118 1.48, Zr117 2.38"}, "bader_charges_e": {"O114": -1.41, "H116": 0.49, "Zr117": 2.4, "N119": -1.23}, "gap_eV": {"r²SCAN+rVV10": 4.2, "HSE06-D3(BJ)": 4.84}, "dipole_e_Å": 0.76, "other_bonds_since_the_reactants": "Al110–N137 formed, and O103–Al110 parted"}, {"state": "the surface after the step", "is": "a minimum", "lengths_Å": {"Zr117–O114": 1.93}, "bonded_neighbours_Å": {"O114": "Al110 1.77, Zr117 1.93", "Zr117": "O114 1.93, N146 2.03, N128 2.05, N137 2.28"}, "bader_charges_e": {"O114": -1.38, "Zr117": 2.35}, "gap_eV": {"r²SCAN+rVV10": 3.81, "HSE06-D3(BJ)": 4.64}, "band_edges_from_the_vacuum_eV": {"r²SCAN+rVV10": {"highest_filled": -5.18, "lowest_empty": -1.37}, "HSE06-D3(BJ)": {"highest_filled": -5.79, "lowest_empty": -1.14}}, "dipole_e_Å": 0.97, "other_bonds_since_the_reactants": "Al110–N137 formed, and O103–Al110 parted"}, {"state": "the leaving gas", "is": "a molecule of C₂H₇N", "lengths_Å": {"H116–N119": 1.01}, "bonded_neighbours_Å": {"H116": "N119 1.01", "N119": "H116 1.01, C120 1.45, C118 1.45"}, "bader_charges_e": {"H116": 0.39, "N119": -1.14}, "homo_lumo_gap_eV": {"r²SCAN+rVV10": 5.13, "HSE06-D3(BJ)": 5.61}}]}, "structures": {"about": "Positions in Å of the reacting groups and the atoms that hold them, with the vacuum along +z. The slab is periodic in its plane, so two bonded atoms may be printed a cell apart. The minima and saddles are r²SCAN+rVV10's.", "the path's start": "Al110 1.93 11.53 15.37; O114 2.93 10.10 15.85; H116 3.58 9.68 15.27; Zr117 1.58 8.84 17.04; C118 2.37 6.04 15.74; N119 2.72 7.17 16.57; C120 4.07 7.03 17.08; H121 3.03 5.96 14.85; H122 2.47 5.09 16.29; H123 1.34 6.13 15.38; H124 4.16 6.14 17.73; H125 4.36 7.89 17.69; H126 4.80 6.92 16.27; C127 0.96 8.77 20.17; N128 1.84 9.06 19.07; C129 3.11 9.58 19.52; H130 0.78 9.67 20.78; H131 -0.02 8.42 19.81; H132 1.37 8.00 20.84; H133 3.75 9.86 18.68; H134 3.67 8.86 20.14; H135 2.97 10.49 20.13; C136 -0.69 11.41 16.52; N137 0.74 11.21 16.77; C138 1.11 11.94 18.00; H139 -0.96 11.02 15.54; H140 -0.95 12.48 16.55; H141 -1.30 10.90 17.28; H142 2.19 11.86 18.19; H143 0.88 13.02 17.90; H144 0.58 11.55 18.87; C145 -1.17 8.36 15.40; N146 -0.24 8.14 16.48; C147 -0.64 7.07 17.37; H148 -0.73 9.00 14.63; H149 -1.44 7.41 14.93; H150 -2.10 8.84 15.74; H151 0.13 6.88 18.13; H152 -1.58 7.31 17.91; H153 -0.79 6.13 16.82", "the saddle": "Al110 1.89 11.56 15.37; O114 2.85 10.20 15.96; H116 3.11 9.14 15.79; Zr117 1.38 9.15 17.19; C118 2.61 6.57 15.73; N119 2.95 7.80 16.43; C120 4.20 7.65 17.16; H121 3.41 6.29 15.03; H122 2.49 5.72 16.43; H123 1.69 6.68 15.17; H124 4.11 6.92 17.99; H125 4.52 8.60 17.59; H126 5.00 7.30 16.50; C127 0.65 8.74 20.27; N128 1.55 9.18 19.23; C129 2.76 9.77 19.77; H130 0.38 9.58 20.93; H131 -0.27 8.34 19.84; H132 1.10 7.96 20.90; H133 3.42 10.12 18.97; H134 3.33 9.05 20.37; H135 2.53 10.64 20.41; C136 -0.80 11.57 16.47; N137 0.62 11.36 16.77; C138 0.98 12.17 17.95; H139 -1.07 11.09 15.53; H140 -1.02 12.64 16.38; H141 -1.44 11.16 17.27; H142 2.04 12.07 18.19; H143 0.80 13.24 17.76; H144 0.40 11.87 18.83; C145 -1.25 8.37 15.45; N146 -0.29 8.26 16.53; C147 -0.46 7.06 17.33; H148 -0.91 9.09 14.70; H149 -1.38 7.41 14.94; H150 -2.23 8.69 15.81; H151 0.35 6.96 18.07; H152 -1.41 7.06 17.89; H153 -0.42 6.15 16.71", "the path's end": "Al110 1.95 11.63 15.30; O114 3.04 10.29 15.62; H116 3.67 7.79 15.11; Zr117 1.96 9.12 16.79; C118 2.77 6.05 15.66; N119 3.35 7.36 15.99; C120 4.57 7.20 16.79; H121 3.49 5.42 15.13; H122 2.48 5.54 16.58; H123 1.89 6.18 15.03; H124 4.31 6.79 17.77; H125 5.05 8.17 16.93; H126 5.28 6.52 16.30; C127 1.96 8.57 19.96; N128 2.56 9.09 18.75; C129 3.79 9.80 19.04; H130 1.78 9.37 20.69; H131 1.00 8.09 19.76; H132 2.62 7.83 20.45; H133 4.23 10.22 18.13; H134 4.55 9.13 19.49; H135 3.63 10.62 19.75; C136 -0.62 11.34 16.62; N137 0.83 11.25 16.77; C138 1.23 11.98 17.98; H139 -0.93 10.96 15.64; H140 -0.96 12.39 16.69; H141 -1.15 10.77 17.40; H142 2.32 11.99 18.09; H143 0.90 13.03 17.94; H144 0.81 11.53 18.88; C145 -0.86 8.34 15.34; N146 0.21 8.19 16.30; C147 -0.05 7.11 17.24; H148 -0.57 9.02 14.53; H149 -1.11 7.37 14.89; H150 -1.78 8.72 15.80; H151 0.80 6.98 17.93; H152 -0.94 7.29 17.86; H153 -0.18 6.15 16.71"}, "notes_on_the_results": {"doubts": ["By the path's start, Al110–N137 formed, and Zr117–N137 parted too. The equation doesn't show that, and the energies include it.", "Another proposed path, which might be lower, came to nothing in DFT. It reacted in another way first.", "This path's product lies 1.0 eV above the lowest that was found in r²SCAN+rVV10, so the rise to it is this path's alone, and the step's may be far lower.", "The prepared hydroxide is metastable. "]}, "run_times": ["search for the lowest product with the learned potential PET-MAD and D3(BJ), 4 runs (121 to 153 atoms): 518 to 918 s each on 16 vCPUs (AMD EPYC, Intel Xeon).", "first guesses at the step's saddles with the learned potential PET-MAD and D3(BJ), 4 runs (121 to 153 atoms): 434 to 588 s each on 16 vCPUs (AMD EPYC, Intel Xeon).", "relaxations with a learned potential, and not DFT, 5 runs (116 to 153 atoms): 41 to 76 s each on one shared H100.", "checks of the proposed structures with the learned potential PET-MAD and D3(BJ), 5 runs (121 to 153 atoms): 47 to 607 s each on 8 vCPUs (AMD EPYC, Intel Xeon).", "search for the step's paths with the learned potential PET-MAD and D3(BJ) (153 atoms): 5,955 s on 16 vCPUs (AMD EPYC).", "searches for saddles and their ends with a learned potential, and not DFT, 3 runs (153 atoms): 52 to 293 s each on one shared H100.", "relaxations with the learned potential PET-MAD and D3(BJ), 2 runs (143 atoms): 150 to 230 s each on 16 vCPUs (Intel Xeon).", "single points of a molecule or a capped cluster in HSE06-D3(BJ), ωB97M-V, r²SCAN+rVV10, in a triple-zeta basis, in PySCF, 2 runs (10 to 13 atoms): 36 to 55 s each on 8 vCPUs (AMD EPYC).", "single points of a molecule or a capped cluster in HSE06-D3(BJ), ωB97M-V, r²SCAN+rVV10, in a triple-zeta basis, in PySCF, 2 runs (37 to 40 atoms): 373 to 450 s each on 16 vCPUs (AMD EPYC).", "single points of a molecule or a capped cluster in HSE06-D3(BJ), ωB97M-V, r²SCAN+rVV10, in a triple-zeta basis, in PySCF, 3 runs (50 atoms): 549 to 837 s each on 32 vCPUs (AMD EPYC)."]}